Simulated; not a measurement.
{"formula": "La3SbTe2", "space_group": "Immm", "property": "optical response and colour of a metal", "method": {"name": "r²SCAN+rVV10", "program": "dft", "known_error": "In our tests on 21 metals, its reflectance near 633 nm missed the measured one by 4 percentage points in the median, but by 19 to 28 in copper, TiN and AuAl₂, and in an earlier test by 38 in VN."}, "notes": ["The spectrum is that of independent particles, without local fields or spin–orbit coupling. The free electrons' damping isn't calculated, but taken as 0.1 eV. The transitions between bands are smeared by 0.1 eV, and their lifetimes, which would smooth peaks and dips, are left out.", "A reflectance is a flat surface's at normal incidence, and the colour is that of its mirror reflection in daylight. They and ε are means over polarisations. The film is free-standing and has that mean ε, and the sunlight is AM1.5G. The sphere is far smaller than the wavelength, and a value for a range is a mean over photon energy.", "r²SCAN+rVV10 misplaces the f levels of La, so the transitions from or to them are unreliable.", "The lowest plasmon is taken as the first energy at which ε₁ rises through zero with an ε₂ under 2, or under 5 if that zero is sharp. The strongest peak of energy loss can lie far higher. Over 8 eV ε₁ often grazes zero, so the plasmon can be many eV wide, and another zero could have counted. Its energy hasn't been tested against measurement."], "values": {"unscreened_plasma_energy_of_free_electrons_eV": 4.29, "least_unscreened_plasma_energy_over_polarisations_eV": 4.19, "polarisation_of_plasmon_and_onset": "none, as they are those of the mean ε", "lowest_plasmon_eV": 10.6, "interband_onset_eV": null, "reflectance_percent": {"450 nm": 29, "550 nm": 24, "633 nm": 24, "650 nm": 22}, "permittivity_at_633_nm": {"ε1": 5.9, "ε2": 4.3}, "interband_ε2": {"0.5 eV": 3.5, "0.75 eV": 0.99, "1 eV": 0.65, "1.25 eV": 0.98, "1.5 eV": 1.7, "2 eV": 4.4, "3 eV": 6.4, "5 eV": 9.3}, "colour_CIELAB": {"L*": 57, "a*": 2, "b*": -6, "C*": 6}, "sunlight_absorbed_by_an_opaque_piece_percent": 60, "daylight_through_a_10_nm_film_percent": 60, "width_of_hyperbolic_range_eV": 0.0, "absorption_of_a_small_sphere_in_water_um2_per_um3": {"400 to 700 nm": 11, "700 to 1350 nm": 20}, "mean_interband_ε2_from_800_to_2500_nm": 1.2}, "structure": {"cell": {"a": 4.587, "b": 6.477, "c": 13.781}, "sites": [["La", "2a", 0, 0, 0], ["La", "4i", 0, 0, 0.3384], ["Sb", "2d", 0.5, 0, 0.5], ["Te", "4j", 0.5, 0, 0.168]], "relaxed_in": "r²SCAN+rVV10", "starting_structure": "a calculated one from the Alexandria database"}, "ground_state": {"method": "r²SCAN+rVV10", "program": "dft", "energy_above_hull_meV_per_atom": 0, "magnetic_order": "none"}, "notes_on_the_results": {"notes": ["The free electrons' plasma energy is 4.29 eV (4.2 along a, 4.5 along b and 4.2 along c). The mean ε₁ first rises through zero at 1.40 eV, but with an ε₂ of 2.2 that is too damped to count as a plasmon. With such a loss a zero counts only if its width is under a fifth of its energy, and this one's width is 0.29 eV, which depends on the assumed damping. The lowest zero that is sharp, or has little loss, is the plasmon at 10.60 eV.", "Up to 8 eV, the mean ε₂ of the transitions between bands has a local peak of 9.4 at 4.9 eV. It is already over 1 at 0.3 eV, the lowest energy that is looked at, so no onset is given. But it falls under 1 higher up. Counting only energies below 5 eV, it stays there longest from 0.75 eV, and that stretch ends at 1.26 eV. A clear window, in which it stays under 1 just above the plasmon, is looked for only where the plasmon lies under 5 eV.", "Between 0.5 and 5 eV, a small sphere of it in water absorbs with its most prominent peak at 1.22 eV, where its cross-section for each volume is 69 μm² per μm³ and ε is −3.4 + 1.9i. The sphere's plasmon needs ε₁ near −3.5 and a small ε₂.", "From 5.43 eV to 5.87 eV, ε₁ is negative for one polarisation and positive for another, and that is the widest of several such stretches. But to count as hyperbolic it has to be larger in size than ε₂ in both, and no such range is 0.05 eV wide. Within that stretch it comes nearest at 5.56 eV, where ε is −0.38 + 8.0i along a, 0.88 + 7.5i along b and −0.55 + 7.9i along c."]}, "run_times": {"this_property": ["r²SCAN+rVV10 single point with independent-particle optics (6 atoms, 320 k-points, 160-point k-mesh for the optics, 133 bands, k·p interpolation between the k-points): 1.7 min on 4 vCPUs (AMD EPYC)."]}}